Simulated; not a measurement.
{"conductor": "Nb (bcc)", "boundary": "Σ55 (9-52)[11-2] symmetric tilt boundary", "disorientation_deg": 38.6, "series": ["The resistance of grain boundaries in Nb (bcc): symmetric tilt about [11-2]", "The resistance of the Σ55 (9-52)[11-2] symmetric tilt boundary in cubic conductors"], "method": "Landauer transmission at zero bias between two semi-infinite perfect crystals, from plane-wave PAW DFT in our DFT code, in r²SCAN, PBEsol and LAK (the meta-GGA of Lebeda, Aschebrock and Kümmel), all on one structure. The junction's potential comes from a slab of 155 atoms, with about 15 Å or more of each crystal, k-points that span 38 Å or more, a Gaussian smearing of 0.1 eV and no search for lower electronic states. Each crystal's potential comes from a bulk run of its own. The plane waves fade out smoothly around 330 eV in r²SCAN, 300 eV in PBEsol and 570 eV in LAK. The conductance per area, G, is averaged over the electrons' energies at 300 K, with the atoms at rest, and is summed over 215 inequivalent k-points in r²SCAN, which the program refined. With G₁ and G₂ the perfect crystals' ballistic conductances, the specific resistance is 1/G − (1/G₁ + 1/G₂)/2, a formula that takes the arriving electrons' directions to be randomised. 1 fΩ m² is 10⁻¹⁵ Ω m². In r²SCAN, PBEsol and LAK we left out the program's second self-consistent run, at 300 K and on refined k-points.", "structure_found_by": "The clean boundary is flat, ordered and at 0 K. 2,746 trials on interatomic potentials, ranked by the learned potential PET-MAD, proposed its forms. r²SCAN relaxed the best in a periodic bicrystal, whose boundaries are about 12 Å apart, and this is the lowest that ended soundly, or the simplest that ties with it. It was then set between two perfect crystals at r²SCAN's lattice, which were held at the offset of that bicrystal's grains, and r²SCAN relaxed the 19 Å between them again, in a slab with about 7 Å or more of each.", "tests": "On 15 ordered grain boundaries in 11 conductors, 25 Å of each crystal in the slab changed the resistance by at most 0.5%. Relaxing a region about 10 Å thicker around each of those boundaries changed its resistance by at most 2%. As a second code, SIESTA with TBtrans repeated 200 of our smaller ordered boundaries in PBEsol, on the same structures and by the same formula. Of those, 95 had a guest, and 183 were drawn at random. It gave no result on 2 more. Our DFT code's whole resistance differed from SIESTA's by a median 1.3%, and by at most 20%.", "lab_check": "This method missed its lab check. As a share of what measured polycrystals show for each boundary crossed, which is itself uncertain by up to twofold, the median resistance of clean coincidence boundaries was about 90% in Al, 20% in Cu and 20% in Ni. Against less certain measurements it was about 50% in Au and 80% in Mo. Aluminium's coherent twin resisted 9 times as much as in its one measurement, in each of two programs. Earlier studies by this method missed too, as real boundaries in bulk metals resisted more than the calculated ones.", "results": {"r²SCAN": {"specific_resistance_fOhm_m2": 0.65, "conductance_per_fOhm_m2": 0.8484, "perfect_crystal's_ballistic_conductance_per_fOhm_m2": 1.89, "percent_of_channels_reflected": 55.1, "program's_estimate_of_the_k_sum's_error_in_the_conductance_percent": 0.7}, "PBEsol": {"specific_resistance_fOhm_m2": 0.629, "conductance_per_fOhm_m2": 0.8675, "perfect_crystal's_ballistic_conductance_per_fOhm_m2": 1.91, "percent_of_channels_reflected": 54.5, "program's_estimate_of_the_k_sum's_error_in_the_conductance_percent": 0.8}, "LAK": {"specific_resistance_fOhm_m2": 0.675, "conductance_per_fOhm_m2": 0.8249, "perfect_crystal's_ballistic_conductance_per_fOhm_m2": 1.86, "percent_of_channels_reflected": 55.7, "program's_estimate_of_the_k_sum's_error_in_the_conductance_percent": 0.8}}, "range_across_methods_as_percent_of_their_mean": 7.2, "resistivity_that_one_such_boundary_across_a_line_every_10_nm_would_add_uOhm_cm": {"r²SCAN": 6.5, "PBEsol": 6.29, "LAK": 6.75}, "copper_calculated_likewise": {"boundary": "Σ5 (210)[001] symmetric tilt boundary", "specific_resistance_fOhm_m2": {"r²SCAN": 0.142, "PBEsol": 0.14, "LAK": 0.146}, "this_boundary's_over_that": {"r²SCAN": 4.6, "PBEsol": 4.5, "LAK": 4.6}}, "the_boundary": {"about": "In r²SCAN, for the clean boundary in the periodic bicrystal. A bond joins atoms within 3.99 Å. An atom is disturbed if its neighbours lie, as a root mean square, over a tenth of the shortest bond from their places in either grain.", "lattice_constants_A": [3.303, 3.303, 3.303], "energy_J_m2": 1.246, "excess_volume_A3_per_A2": 0.16, "repeat's_area_A2": 57.2, "the_boundary's_plane_is": "no mirror or glide plane", "disturbed_atoms_per_nm2": 31.5, "net_bonds_missing_per_nm2": 1.7, "shortest_distances_A": {"bicrystal": {"Nb–Nb": 2.52}, "bulk": {"Nb–Nb": 2.86}}}, "its_electrons": {"method": "r²SCAN", "percent_reflected_at_0.15_eV_below_the_Fermi_level_at_it_and_0.15_eV_above": [57, 55, 54], "least_and_most_Bader_charge_e": {"between_the_crystals": {"Nb": [-0.23, 0.19]}, "in_the_lower_crystal": {"Nb": -0.01}}}, "structure": {"repeat_in_the_plane_A": [[8.0917, 0.0, 0.0], [-1.3486, 7.0722, 0.0]], "lower_crystal": {"fills_the_heights_below_A": 3.066, "vectors_A": [[-1.3486, 7.0722, 0.0], [-8.0917, 0.0, 0.0], [2.6972, 0.9001, 0.315]], "atoms_A": [["Nb", 7.735, 1.725, 6.373]]}, "atoms_between_A": [["Nb", 2.346, 6.867, 3.225], ["Nb", 6.391, 0.698, 3.52], ["Nb", 0.989, 1.608, 3.86], ["Nb", 3.672, 2.508, 4.17], ["Nb", 6.364, 3.412, 4.468], ["Nb", 0.98, 4.309, 4.816], ["Nb", 3.684, 5.212, 5.1], ["Nb", 6.384, 6.127, 5.41], ["Nb", 0.988, 7.011, 5.762], ["Nb", 5.01, 0.829, 6.04], ["Nb", 7.715, 1.746, 6.386], ["Nb", 2.31, 2.647, 6.719], ["Nb", 5.011, 3.563, 6.967], ["Nb", -0.338, 4.474, 7.326], ["Nb", 2.334, 5.358, 7.683], ["Nb", 5.01, 6.273, 7.924], ["Nb", 0.987, 0.069, 8.296], ["Nb", 3.645, 0.939, 8.562], ["Nb", 6.41, 1.864, 8.791], ["Nb", 0.997, 2.817, 9.268], ["Nb", 3.672, 3.731, 9.46], ["Nb", 6.45, 4.563, 9.669], ["Nb", 0.97, 5.492, 10.428], ["Nb", 3.636, 6.357, 10.622], ["Nb", 7.644, 0.205, 10.781], ["Nb", 2.164, 1.107, 11.06], ["Nb", 5.004, 2.007, 11.109], ["Nb", -0.002, 3.021, 11.92], ["Nb", 5.658, 4.467, 12.116], ["Nb", 2.78, 3.666, 12.12], ["Nb", 3.423, 0.269, 13.096], ["Nb", 6.286, 1.23, 13.165], ["Nb", -0.725, 6.602, 13.275], ["Nb", 4.434, 5.697, 13.951], ["Nb", 1.586, 4.753, 14.087], ["Nb", 7.059, 3.878, 14.526], ["Nb", 4.358, 2.958, 14.638], ["Nb", 1.677, 2.047, 14.747], ["Nb", 7.164, 1.123, 15.543], ["Nb", 4.406, 0.257, 15.685], ["Nb", 0.375, 6.442, 15.884], ["Nb", 5.758, 5.509, 16.385], ["Nb", 3.03, 4.584, 16.609], ["Nb", 0.368, 3.71, 16.898], ["Nb", 5.72, 2.84, 17.304], ["Nb", 3.05, 1.911, 17.498], ["Nb", 0.395, 1.028, 17.868], ["Nb", 5.737, 0.108, 18.219], ["Nb", 1.688, 6.274, 18.464], ["Nb", -1.001, 5.386, 18.816], ["Nb", 4.377, 4.459, 19.163], ["Nb", 1.696, 3.571, 19.432], ["Nb", 7.097, 2.687, 19.786], ["Nb", 4.398, 1.769, 20.081], ["Nb", 1.705, 0.864, 20.371], ["Nb", 5.747, 7.04, 20.721], ["Nb", 3.05, 6.131, 21.011], ["Nb", 0.369, 5.23, 21.338], ["Nb", 5.763, 4.325, 21.671]], "upper_crystal": {"fills_the_heights_above_A": 21.808, "vectors_A": [[1.3486, -7.0722, 0.0], [8.0917, 0.0, 0.0], [-2.6972, -0.9001, 0.315]], "atoms_A": [["Nb", -0.992, 5.347, 18.815]]}}, "run_times": ["r²SCAN relaxation between two leads, in our DFT code (103 atoms): 256 s on 32 vCPUs (AMD EPYC 9755).", "r²SCAN transmission in our DFT code (155 atoms): 1,081 s on 32 vCPUs (AMD EPYC).", "PBEsol transmission in our DFT code (155 atoms): 1,308 s on 32 vCPUs (AMD EPYC 9755).", "LAK transmission in our DFT code (155 atoms): 1,352 s on 32 vCPUs (AMD EPYC)."]}